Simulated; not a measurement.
{"formula": "Ca4CuP3", "space_group": "P6_3/mmc", "property": "relaxed structure and formation energy", "method": {"name": "r²SCAN", "program": "dft", "known_error": "On compounds other than oxides and halides in our tests, it missed measured formation enthalpies by 0.06 eV per atom and volumes by 1.6% on average. Its competing phases and elements may have used any of our builds. Put on one zero, their energies agreed within 0.13 meV per atom in nine of ten, but about one magnetic run in fifty ended in another state."}, "notes": ["A learned potential took the relaxation's first steps, and DFT finished it. No distortion of lower symmetry was looked for, except any that an order of spins or orbitals brings, so the crystal may be unstable against one.", "The hull is built from a list of measured and predicted phases of these elements, in the same method. Most of those were relaxed by a learned potential and then loosely by DFT, which in a few left the potential's cell as it was.", "In our tests the cohesive energies of 22 transition metals missed by 0.4 eV per atom on average, and a compound carries its elements' errors in proportion.", "A label such as Ca1 counts that element's sites, in the structure's order.", "The formation energy is relative to fcc Ca, fcc Cu and black P (measured enthalpies usually start from red P or else from white P, which lies higher).", "Our list of phases has no other structure of this formula, so none was compared."], "structure": {"cell": {"a": 4.349, "c": 22.825}, "sites": [["Ca", "4e", 0, 0, 0.1684], ["Ca", "4f", "1/3", "2/3", 0.5496], ["Cu", "2c", "1/3", "2/3", 0.25], ["P", "2d", "1/3", "2/3", 0.75], ["P", "4f", "1/3", "2/3", 0.0924]], "relaxed_in": "r²SCAN", "before_relaxation": {"source": "a calculated one from the Open Quantum Materials Database", "space_group": "P6_3/mmc", "cell": {"a": 4.354, "c": 22.835}, "sites": [["Ca", "4e", 0, 0, 0.1677], ["Ca", "4f", "1/3", "2/3", 0.5492], ["Cu", "2c", "1/3", "2/3", 0.25], ["P", "2d", "1/3", "2/3", 0.75], ["P", "4f", "1/3", "2/3", 0.0921]]}}, "values": {"formation_energy_eV_per_atom": -1.103, "energy_above_hull_meV_per_atom": 105, "cohesive_energy_eV_per_atom": 3.9, "band_gap_eV": 0.87, "gap_is_direct": false, "least_direct_gap_eV": 1.33, "density_g_per_cm3": 2.81, "volume_Å3_per_atom": 23.36, "magnetic_order": "none", "dimensions_of_bonding": 3, "is_polar": false, "nearest_neighbours_Å": {"Cu–P": 2.51, "Ca–P": 2.69}, "neighbours": {"Ca1": "6 P (3 at 3.05 and 3 at 3.13 Å) and 3 Cu at 3.13 Å [CaP₆ octahedron]", "Ca2": "4 P (3 at 2.69 and 1 at 3.24 Å) [CaP₄ tetrahedron, uneven bonds]", "Cu": "3 P at 2.51 Å and 6 Ca at 3.13 Å [CuP₃ trigonal plane]", "P1": "3 Cu at 2.51 Å and 6 Ca at 3.13 Å", "P2": "7 Ca (3 at 2.69, 3 at 3.05 and 1 at 3.24 Å)"}, "shortest_distances_of_other_pairs_Å": {"Ca–Ca": 3.38}, "lowest_mixture_of_other_formulas": [{"formula": "Ca3P2", "space_group": "C2/m", "share_of_atoms": 0.625, "formation_energy_eV_per_atom": -1.334, "structure_is_from": "OQMD"}, {"formula": "CaCuP", "space_group": "P6_3/mmc", "share_of_atoms": 0.375, "formation_energy_eV_per_atom": -0.997, "structure_is_from": "the Materials Project"}], "energy_above_that_mixture_meV_per_atom": 105}, "notes_on_the_results": {"notes": ["Through its 6 P, Ca1 shares a face with 1 Ca, edges with 9 Ca and 3 Cu, and corners with 12 Ca (Ca–P–Ca 125 to 167°) and 3 Cu. Through its 4 P, Ca2 shares edges with 6 Ca, and corners with 12 Ca (Ca–P–Ca 108 to 167°). Through its 3 P, Cu shares edges with 6 Ca, and corners with 6 Ca and 6 Cu (Cu–P–Cu 120°).", "The strongest bonds, judged by their lengths, form a three-dimensional network, which would be layers without the Ca–P bonds of 3.24 Å or more.", "No moments survive from a start with parallel spins.", "The band gap is indirect, from Γ to M. The least direct gap lies at Γ.", "At its size, the gap in r²SCAN is typically 20 to 40% too narrow, by our tests, and can be under half the real one."]}, "run_times": {"relaxation_and_ground_state": ["The learned potential PET-MAD, first guess at the structure, which DFT may not use (16 atoms): 15 s on 4 vCPUs (AMD EPYC).", "r²SCAN single point, 3 runs (16 atoms): from 13 s (27 k-points, spin-polarised) to 18 s (200 k-points) on 4 vCPUs (AMD EPYC), summing to 46 s.", "r²SCAN relaxation (16 atoms, 98 k-points, 4 steps): 12 s on 16 vCPUs (AMD EPYC).", "r²SCAN single point with band energies (16 atoms, 98 k-points, bands at 53 k-points): 15 s on 16 vCPUs (AMD EPYC).", "r²SCAN single point with band energies (16 atoms, 98 k-points, bands at 16 k-points): 20 s on 4 vCPUs (AMD EPYC).", "Together these used 13 vCPU-minutes."]}}